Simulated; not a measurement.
{"formula": "Na6ZnTe4", "space_group": "P6_3mc", "property": "electric field gradients and quadrupole couplings", "method": {"name": "r²SCAN+rVV10", "program": "dft", "known_error": "In our tests on 74 crystals, 83 quadrupole couplings of various elements lay typically 10% from the measured ones, and within 25% four times in five, though small ones can be far off."}, "notes": ["The gradients are for atoms at rest. Vzz is the tensor's principal value of largest size. A coupling is the size of eQVzz/h, for the isotope's tabulated quadrupole moment Q (Stone, IAEA, INDC(NDS)-0833, 2021). A site's number counts its element's sites in the structure's order.", "Spin–orbit coupling is left out, which can move the gradients at and beside Te. In our tests it moved some heavy elements' by next to nothing, and Bi's in Bi₂Se₃ by over half.", "The remaining notes are on the crystal's structure and ground state.", "The gap in r²SCAN+rVV10 is typically 20 to 30% too narrow, by our tests.", "With spin–orbit coupling a gap in r²SCAN+rVV10 is usually too narrow, so it needn't be nearer the real one than the gap without."], "caution": "Some of these results are doubtful; see the notes after them.", "values": {"sites": {"Na1": {"Vzz_1e21_V_per_m2": -0.69, "asymmetry": 0.61, "Vzz_axis": "at right angles to c", "isotope": "23Na", "quadrupole_coupling_size_MHz": 1.73, "highest_NQR_line_MHz": 0.919}, "Na2": {"Vzz_1e21_V_per_m2": 0.145, "asymmetry": 0.89, "Vzz_axis": "towards a neighbouring Te", "isotope": "23Na", "quadrupole_coupling_size_MHz": 0.363, "highest_NQR_line_MHz": 0.204}, "Zn": {"Vzz_1e21_V_per_m2": 0.11, "asymmetry": 0.0, "isotope": "67Zn", "quadrupole_coupling_size_MHz": 0.323, "highest_NQR_line_MHz": 0.097}, "Te1": {"Vzz_1e21_V_per_m2": 12.6, "asymmetry": 0.0}, "Te2": {"Vzz_1e21_V_per_m2": 16.7, "asymmetry": 0.34}}}, "structure": {"cell": {"a": 9.951, "c": 7.547}, "sites": [["Na", "6c", 0.1504, 0.8496, 0], ["Na", "6c", 0.4762, 0.5238, 0.3194], ["Zn", "2b", "1/3", "2/3", 0.7021], ["Te", "2b", "1/3", "2/3", 0.057], ["Te", "6c", 0.1866, 0.8134, 0.5919]], "relaxed_in": "r²SCAN+rVV10", "starting_structure": "a guess, made by putting other elements into another crystal's structure, and relaxing or resizing it with learned potentials"}, "ground_state": {"method": "r²SCAN+rVV10", "program": "dft", "energy_above_hull_meV_per_atom": 0, "magnetic_order": "none"}, "notes_on_the_results": {"notes": ["Where the asymmetry is near 1, Vzz's sign and axis say little."]}, "run_times": {"this_property": ["r²SCAN+rVV10 single point with electric field gradients (22 atoms, 80 k-points): 21 s on 16 vCPUs (Intel Xeon)."]}}